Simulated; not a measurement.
{"formula": "Ni5Ga", "space_group": "Cmmm", "property": "magnetic ground state among collinear orders", "method": {"name": "r²SCAN", "program": "dft", "known_error": "On metals of V to Ni other than oxides and halides in our tests, it told rightly whether a magnet has a net moment or is an antiferromagnet in 82 of 96, made strong magnets' net moments 14% too large on average, and gave moments to 13 of 22 that have no magnetic order. Its competing phases and elements may have used any of our builds. Put on one zero, their energies agreed within 0.13 meV per atom in nine of ten, but about one magnetic run in fifty ended in another state."}, "notes": ["The moments are spins alone, and a site's is that within a sphere whose radius is about 0.4 of its atom's shortest bond.", "A label such as Ni1 counts that element's sites, in the structure's order.", "Moments that are too large can reverse the polarisation's sign, as they do in iron.", "In our tests r²SCAN made most magnetic metals' net moments too large, a few by over half. A weak moment can be several times too large, and even a large one may not be real."], "caution": "Some of these results are doubtful; see the notes after them.", "values": {"magnetic_order": "ferromagnetic", "kind_of_order_is_decided_in_this_method": true, "net_moment_μB_per_formula_unit": 2.28, "magnetisation_T": 0.41, "site_moments_μB": {"Ni1": 0.46, "Ni2": 0.5, "Ni3": 0.56}, "spin_polarisation_at_fermi_level_percent": -50, "list_of_orders": [{"order": "parallel spins", "energy_meV_per_magnetic_atom": 0}, {"order": "spins opposed in all of the Ni2–Ni2 pairs at 2.45 Å, all of the Ni2–Ni3 pairs at 2.45 Å, all of the Ni3–Ni3 pairs at 2.47 Å and none of the Ni1–Ni1 pairs at 3.51 Å (0.3 μB on Ni)", "energy_meV_per_magnetic_atom": 26}, {"order": "spins opposed in half of the Ni3–Ni3 pairs at 2.47 Å and none of the Ni1–Ni1 pairs at 3.51 Å (0.3 μB on only 3/5 of the Ni)", "energy_meV_per_magnetic_atom": 32}]}, "structure": {"cell": {"a": 3.543, "b": 10.493, "c": 3.513}, "sites": [["Ni", "2a", 0, 0, 0], ["Ni", "4i", 0, 0.3307, 0], ["Ni", "4j", 0, 0.1678, 0.5], ["Ga", "2c", 0.5, 0, 0.5]], "relaxed_in": "r²SCAN", "starting_structure": "a calculated one from the Alexandria database"}, "ground_state": {"method": "r²SCAN", "program": "dft", "energy_above_hull_meV_per_atom": 17}, "notes_on_the_results": {"notes": ["By their coarse meshes of k-points, the list's energies can be several meV off.", "The polarisation is averaged over about 0.1 eV, and is negative since it favours the minority spin.", "This is the lowest state found from 27 collinear starts. The list's distances and energies, per Ni, are from rougher runs with fewer k-points, on the structure relaxed from parallel spins. With the two compared states relaxed and with the full k-points, the best other state lies 26 meV per Ni higher. The list leaves out further states, from +34 up."]}}